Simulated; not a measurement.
{"formula": "Zr3Ru4Ga", "space_group": "R-3m", "property": "relaxed structure and formation energy", "method": {"name": "r²SCAN", "program": "dft", "known_error": "On alloys and other crystals with few anions or none in our tests, it missed measured formation enthalpies by 0.05 eV per atom and volumes by 1.5% on average. Its competing phases and elements may have used any of our builds. Put on one zero, their energies agreed within 0.13 meV per atom in nine of ten, but about one magnetic run in fifty ended in another state."}, "notes": ["A learned potential took the relaxation's first steps, and DFT finished it. No distortion of lower symmetry was looked for, except any that an order of spins or orbitals brings, so the crystal may be unstable against one.", "The hull is built from a list of measured and predicted phases of these elements, in the same method. Most of those were relaxed by a learned potential and then loosely by DFT, which in a few left the potential's cell as it was.", "In our tests the cohesive energies of 22 transition metals missed by 0.4 eV per atom on average, and a compound carries its elements' errors in proportion.", "The states at the Fermi level are averaged over about 0.1 eV.", "A label such as Zr1 counts that element's sites, in the structure's order.", "The formation energy is relative to ω-Zr (lower in r²SCAN than its usual form), hcp Ru and α-Ga."], "caution": "Some of these results are doubtful; see the notes after them.", "values": {"formation_energy_eV_per_atom": -0.683, "energy_above_hull_meV_per_atom": 0, "cohesive_energy_eV_per_atom": 6.32, "band_gap_eV": 0.0, "states_at_fermi_level_per_eV_per_atom": 0.45, "unenhanced_sommerfeld_coefficient_mJ_per_K2_per_mol_of_atoms": 1.06, "density_g_per_cm3": 9.5, "volume_Å3_per_atom": 16.33, "magnetic_order": "none", "dimensions_of_bonding": 3, "is_polar": false, "nearest_neighbours_Å": {"Zr–Ru": 2.67, "Ru–Ga": 2.76}, "neighbours": {"Zr1": "8 Ru (2 at 2.74 and 6 at 2.77 Å) and 6 Zr at 3.27 Å", "Zr2": "8 Ru at 2.67 to 2.90 Å, 3 Ga at 3.12 Å and 3 Zr at 3.27 Å", "Ru1": "5 Zr (1 at 2.67, 3 at 2.72 and 1 at 2.74 Å), 3 Ga at 2.78 Å and 6 Ru (3 at 3.17 and 3 at 3.23 Å)", "Ru2": "1 Ga at 2.76 Å, 7 Zr (3 at 2.77, 3 at 2.81 and 1 at 2.90 Å) and 6 Ru (3 at 3.17 and 3 at 3.21 Å)", "Ga": "8 Ru (2 at 2.76 and 6 at 2.78 Å) and 6 Zr at 3.12 Å"}, "lowest_mixture_of_other_formulas": [{"formula": "Zr5Ru6Ga", "space_group": "Immm", "share_of_atoms": 0.75, "formation_energy_eV_per_atom": -0.696, "structure_is_by_analogy": true}, {"formula": "Ru2ZrGa", "space_group": "Fm-3m", "share_of_atoms": 0.25, "formation_energy_eV_per_atom": -0.598, "structure_is_from": "the Materials Project"}], "energy_above_that_mixture_meV_per_atom": -12}, "structure": {"cell": {"a": 4.522, "c": 22.133}, "sites": [["Zr", "3a", 0, 0, 0], ["Zr", "6c", 0, 0, 0.2443], ["Ru", "6c", 0, 0, 0.1236], ["Ru", "6c", 0, 0, 0.3755], ["Ga", "3b", 0, 0, 0.5]], "relaxed_in": "r²SCAN", "before_relaxation": {"source": "a guess, made by putting other elements into another crystal's structure, and relaxing or resizing it with learned potentials", "space_group": "R-3m", "cell": {"a": 4.529, "c": 22.144}, "sites": [["Zr", "3a", 0, 0, 0], ["Zr", "6c", 0, 0, 0.2441], ["Ru", "6c", 0, 0, 0.1254], ["Ru", "6c", 0, 0, 0.3764], ["Ga", "3b", 0, 0, 0.5]]}}, "notes_on_the_results": {"notes": ["Learned potentials relaxed some other structures of this formula and put them higher, and DFT didn't calculate them, so one may still be lower. The nearest is in space group P4/mmm, and is estimated to lie about 35 meV per atom higher.", "The relaxed crystal is itself among the listed phases, one built by analogy with a form of Zr₃Ru₄In.", "No lower state came from starting with parallel spins."]}, "run_times": {"relaxation_and_ground_state": ["The learned potential PET-MAD, first guess at the structure, which DFT may not use (8 atoms): 17 s on 4 vCPUs (AMD EPYC).", "r²SCAN single point, 5 runs (8 atoms): from 8 s (256 k-points, light settings) to 13 s (864 k-points) on 4 vCPUs (AMD EPYC), summing to 53 s.", "r²SCAN relaxation (8 atoms, 256 k-points, 5 steps): 16 s on 4 vCPUs (AMD EPYC).", "r²SCAN single point with band energies (8 atoms, 392 k-points, bands at 180 k-points): 9 s on 16 vCPUs (AMD EPYC).", "Together these used 8.1 vCPU-minutes."]}}